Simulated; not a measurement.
{"material": "amorphous SiO₂/largely crystalline HfO₂ with an oxide layer of 75% La and 25% Zr", "family": "dipole layers between amorphous silica and largely crystalline hafnia", "design": {"dopant": "La", "codopant": "Zr", "share": 25}, "added_cations_1e14_per_cm2": {"La": 5.44, "Zr": 1.81}, "method": "Learned potentials made this structure. NEP89 quenched the two films, and PET-MAD relaxed them, and then, with every mass set to 25 u, melted the middle of the stack at 5000 K, held it at 3200 K for 4.5 ps, cooled it to 1400 K in 9 ps and then to 100 K, and relaxed it. r²SCAN at 500 eV (PAW, Γ point, dipole correction) then relaxed it for up to 12 steps, towards 0.12 eV/Å. Atoms tagged 0 stayed where the potentials put them, and those tagged 2 moved as one body. The undoped stacks' and crystalline oxides' values were calculated beforehand in the DFT code, with the same PAW files. A threshold shift is the vacuum step of a blank, which is the same stack with a layer of HfO₂, less this stack's.", "check_against_measurements": "This method missed its check: for six elements, differences between mean shifts were 0.32 V off, where 0.25 was allowed and predicting no change gives 0.44. That supports a large change's direction, and not its size. The other quantities are unchecked. No measured shift was compared for Zr.", "limits": "There is no silicon channel, gate metal or fixed charge, and the layer was put at the interface by hand. The potentials have no explicit long-range electrostatics. PET-MAD's energies favour large dipoles more than r²SCAN's do, so it probably exaggerates differences between layers. The slab's free faces can set its gap. The melt's height is fixed by an assumed volume for each oxide, which the added thickness mostly repeats.", "note": "This is one small glass. Its step scatters from glass to glass by 0.6 to 1.2 V, depending on the layer, so only the mean of many is a prediction. A state's shares are as the DFT code divides it among the atoms, and another division would give other shares.", "zero_of_the_shifts": "The blank only adds HfO₂ to HfO₂, which should shift nothing, yet its vacuum step lies 0.26 ± 0.05 V from that of the stack with no layer, for an unknown cause. So the zero of these shifts is unsure by about that much, and those from the blank were mostly more negative than the measured ones.", "threshold_shift_of_all_cells_V": {"mean": -0.582, "standard_error": 0.071, "cells": 128, "mean_from_the_stack_with_no_layer": -0.317}, "r2SCAN": {"vacuum_step_hafnia_less_silica_eV": -0.598, "slab_gap_eV": 3.817, "highest_filled_state_shares": {"Si": 0.0, "O": 0.95, "Hf": 0.05, "La": 0.0, "Zr": 0.0}, "lowest_empty_state_shares": {"Si": 0.02, "O": 0.34, "Hf": 0.14, "La": 0.44, "Zr": 0.06}, "threshold_shift_V": -0.882, "largest_force_left_eV_per_angstrom": 0.153, "dopants": {"La": {"effective_coordination_number": 5.43, "oxygen_bond_angstrom": 2.426, "share_of_its_oxygens_on_Si": 0.5, "share_of_its_oxygens_on_Hf": 0.54}, "Zr": {"effective_coordination_number": 5.06, "oxygen_bond_angstrom": 2.115, "share_of_its_oxygens_on_Si": 0.55, "share_of_its_oxygens_on_Hf": 0.36}}, "Si_O_Si_bridges": 39, "oxygens_on_one_Si": 18, "O_O_bonds": 0}, "structure_from_the_learned_potentials": {"cell_angstrom": [10.5, 10.5, 29.0], "elements": "Si O Si O O O O O O Si O O Si O O O Si O O O Si O O O Si O O O O O Si O Si Si Si Si Si Si O O O O O Si Si O O O Si O O Si O Si Si O O Si O Si O O O O Si O O O O O Si O O Hf O O O O O O O O Hf Hf O Hf O O Hf O O O O O O O O O Hf Hf Hf Hf Hf Hf Hf O Hf O O O O O Hf Hf Hf Hf O O O Hf O O O Hf O O O Hf O O O O O Hf Hf O O O O Hf O Hf O O O O O O O O La La O La O O Zr La O Zr O O La O La", "tags": "001010011000010001111111000001010000111000110110110101100110010001101110211221221112112121212112221212111221111211212211222211222212122112121221111111111111111111111", "positions_angstrom": [[4.132, 8.754, 5.767], [2.688, 8.373, 5.065], [0.175, 9.056, 15.101], [7.721, 10.191, 6.128], [4.579, 1.383, 12.869], [3.812, 10.216, 6.375], [1.936, 1.716, 5.886], [5.05, 2.145, 10.036], [1.693, 9.418, 11.142], [5.612, 3.394, 6.479], [0.353, 2.418, 7.975], [10.269, 0.332, 6.481], [8.254, 7.881, 8.302], [9.344, 2.607, 10.192], [8.756, 3.938, 7.738], [3.432, 5.638, 8.185], [9.342, 2.672, 8.569], [2.479, 1.907, 10.659], [3.699, 6.165, 12.221], [7.885, 1.527, 12.235], [3.27, 9.17, 10.759], [6.631, 4.582, 10.142], [9.844, 3.185, 12.704], [1.894, 6.013, 10.079], [0.407, 1.832, 6.437], [3.043, 1.366, 8.155], [9.001, 9.326, 8.285], [4.945, 4.82, 6.056], [0.233, 7.231, 5.387], [1.974, 4.408, 12.175], [9.237, 6.753, 5.825], [3.382, 7.948, 9.706], [8.638, 3.799, 6.111], [2.546, 6.866, 8.81], [3.883, 5.871, 6.63], [1.753, 7.31, 5.912], [2.931, 5.23, 11.126], [8.949, 4.589, 12.856], [3.984, 10.345, 9.956], [9.83, 2.774, 5.61], [2.514, 5.866, 5.735], [5.71, 3.415, 8.083], [0.026, 0.848, 11.983], [0.358, 9.694, 12.046], [7.04, 8.724, 5.909], [6.509, 6.586, 11.88], [0.814, 7.611, 15.573], [8.46, 1.379, 8.091], [5.355, 3.69, 9.636], [9.542, 8.892, 11.717], [4.424, 7.41, 6.655], [1.687, 1.45, 19.055], [5.634, 8.903, 5.105], [7.414, 5.901, 10.71], [9.333, 1.973, 11.697], [9.16, 6.843, 7.448], [8.917, 5.226, 5.397], [3.62, 1.385, 9.686], [7.834, 7.109, 9.679], [3.354, 1.25, 6.586], [6.888, 8.104, 7.431], [4.062, 4.412, 10.304], [7.098, 3.296, 5.814], [4.581, 2.198, 6.075], [8.854, 0.055, 7.241], [0.851, 9.346, 13.583], [7.006, 6.7, 14.541], [1.863, 7.658, 7.532], [8.779, 5.352, 11.42], [4.111, 9.162, 12.176], [4.638, 10.279, 13.263], [8.114, 7.74, 5.162], [9.133, 1.588, 23.88], [6.796, 1.467, 17.341], [4.917, 3.816, 14.1], [6.324, 1.585, 23.931], [9.134, 5.09, 23.878], [7.724, 10.264, 18.298], [1.394, 3.336, 22.119], [3.889, 8.586, 23.882], [5.255, 8.427, 20.14], [2.453, 6.726, 18.229], [1.534, 4.84, 18.011], [10.428, 10.334, 23.507], [7.721, 7.068, 18.186], [4.162, 3.529, 19.804], [3.884, 1.592, 23.876], [6.027, 3.005, 18.614], [7.761, 1.587, 22.408], [8.034, 4.585, 17.306], [3.925, 6.836, 21.922], [9.096, 8.684, 14.92], [9.14, 8.588, 23.881], [0.182, 4.495, 16.6], [0.874, 2.72, 18.445], [3.881, 5.09, 23.882], [6.323, 5.086, 23.932], [3.919, 3.343, 21.922], [3.813, 6.82, 16.538], [5.178, 6.837, 23.507], [6.458, 8.684, 18.675], [2.513, 5.088, 22.406], [6.438, 5.256, 18.156], [9.125, 6.844, 19.77], [3.94, 6.935, 19.848], [6.644, 3.337, 22.118], [10.431, 6.837, 23.503], [10.48, 5.503, 19.18], [3.094, 8.737, 16.946], [8.168, 1.468, 20.314], [10.254, 8.395, 18.879], [9.17, 3.336, 21.924], [3.867, 3.553, 15.927], [1.637, 8.933, 18.467], [7.761, 5.087, 22.407], [3.806, 0.084, 16.468], [9.173, 10.335, 21.923], [1.074, 5.087, 23.929], [8.762, 1.935, 17.597], [9.095, 10.312, 19.779], [1.074, 1.586, 23.935], [6.33, 8.588, 23.933], [6.647, 10.336, 22.115], [5.173, 3.337, 23.505], [7.881, 5.263, 20.172], [8.003, 8.62, 20.28], [6.649, 6.838, 22.121], [5.181, 10.335, 23.506], [1.397, 10.337, 22.119], [3.924, 10.334, 21.924], [2.574, 5.284, 16.006], [9.174, 6.838, 21.921], [4.846, 1.859, 16.375], [2.516, 8.588, 22.408], [2.51, 1.587, 22.408], [5.516, 10.105, 17.366], [2.725, 4.988, 20.217], [1.4, 6.839, 22.113], [2.749, 1.885, 20.182], [10.424, 3.336, 23.508], [5.202, 5.253, 19.822], [7.766, 8.587, 22.409], [1.08, 8.585, 23.93], [2.5, 8.498, 20.149], [6.212, 10.181, 13.61], [0.482, 10.315, 16.057], [5.174, 5.113, 16.557], [0.571, 0.311, 19.453], [9.815, 5.523, 13.849], [2.265, 2.532, 15.236], [7.725, 8.505, 13.075], [2.25, 2.214, 12.797], [3.271, 3.64, 17.98], [1.822, 6.291, 13.84], [7.436, 4.108, 13.334], [3.671, 10.158, 14.554], [6.486, 2.157, 13.613], [9.064, 3.41, 19.387], [4.148, 6.931, 14.591], [5.548, 5.776, 13.58], [2.467, 0.487, 17.977], [7.282, 1.792, 15.352], [10.374, 2.22, 16.09], [5.175, 7.138, 18.004], [9.024, 6.27, 15.989]]}, "structure_after_r2SCAN": {"cell_angstrom": [10.5, 10.5, 29.0], "elements": "Si O Si O O O O O O Si O O Si O O O Si O O O Si O O O Si O O O O O Si O Si Si Si Si Si Si O O O O O Si Si O O O Si O O Si O Si Si O O Si O Si O O O O Si O O O O O Si O O Hf O O O O O O O O Hf Hf O Hf O O Hf O O O O O O O O O Hf Hf Hf Hf Hf Hf Hf O Hf O O O O O Hf Hf Hf Hf O O O Hf O O O Hf O O O Hf O O O O O Hf Hf O O O O Hf O Hf O O O O O O O O La La O La O O Zr La O Zr O O La O La", "tags": "001010011000010001111111000001010000111000110110110101100110010001101110211221221112112121212112221212111221111211212211222211222212122112121221111111111111111111111", "positions_angstrom": [[4.132, 8.754, 5.767], [2.688, 8.373, 5.065], [0.097, 9.111, 14.987], [7.721, 10.191, 6.128], [4.737, 1.505, 12.641], [3.812, 10.216, 6.375], [1.936, 1.716, 5.886], [5.059, 2.101, 9.982], [1.77, 9.417, 11.156], [5.612, 3.394, 6.479], [0.353, 2.418, 7.975], [10.269, 0.332, 6.481], [8.254, 7.881, 8.302], [9.319, 2.611, 10.188], [8.756, 3.938, 7.738], [3.432, 5.638, 8.185], [9.342, 2.672, 8.569], [2.503, 1.723, 10.677], [3.623, 6.219, 12.027], [7.868, 1.55, 12.275], [3.34, 9.169, 10.706], [6.48, 4.637, 10.134], [9.81, 3.239, 12.689], [1.808, 6.002, 10.007], [0.407, 1.832, 6.437], [3.043, 1.366, 8.155], [9.001, 9.326, 8.285], [4.945, 4.82, 6.056], [0.233, 7.231, 5.387], [1.903, 4.421, 12.106], [9.237, 6.753, 5.825], [3.408, 7.896, 9.712], [8.638, 3.799, 6.111], [2.546, 6.866, 8.81], [3.883, 5.871, 6.63], [1.753, 7.31, 5.912], [2.853, 5.198, 11.032], [8.896, 4.637, 12.751], [4.04, 10.266, 9.786], [9.83, 2.774, 5.61], [2.514, 5.866, 5.735], [5.71, 3.415, 8.083], [0.028, 0.897, 11.956], [0.385, 9.752, 11.98], [7.04, 8.724, 5.909], [6.452, 6.68, 11.802], [0.745, 7.678, 15.456], [8.46, 1.379, 8.091], [5.287, 3.664, 9.617], [9.591, 8.92, 11.634], [4.424, 7.41, 6.655], [1.462, 1.81, 18.717], [5.634, 8.903, 5.105], [7.319, 5.927, 10.663], [9.305, 2.001, 11.705], [9.16, 6.843, 7.448], [8.917, 5.226, 5.397], [3.652, 1.317, 9.659], [7.802, 7.129, 9.66], [3.354, 1.25, 6.586], [6.888, 8.104, 7.431], [3.916, 4.282, 10.237], [7.098, 3.296, 5.814], [4.581, 2.198, 6.075], [8.854, 0.055, 7.241], [0.841, 9.431, 13.532], [6.897, 6.921, 14.384], [1.863, 7.658, 7.532], [8.684, 5.286, 11.275], [4.298, 9.241, 12.044], [4.657, 10.428, 13.129], [8.114, 7.74, 5.162], [8.825, 1.975, 23.447], [6.65, 1.751, 17.117], [4.766, 4.054, 13.811], [6.016, 1.972, 23.498], [8.826, 5.477, 23.445], [7.522, 10.456, 17.734], [1.086, 3.724, 21.686], [3.581, 8.973, 23.448], [4.965, 8.784, 19.763], [2.218, 7.028, 17.779], [1.319, 5.137, 17.595], [10.12, 10.722, 23.074], [7.46, 7.377, 17.767], [3.946, 3.87, 19.435], [3.576, 1.98, 23.443], [5.678, 3.306, 18.245], [7.454, 1.974, 21.974], [7.751, 4.706, 17.032], [3.617, 7.223, 21.489], [9.036, 8.787, 14.727], [8.832, 8.976, 23.448], [-0.013, 4.59, 16.185], [0.675, 3.12, 18.187], [3.573, 5.477, 23.449], [6.015, 5.473, 23.499], [3.611, 3.731, 21.488], [3.522, 7.225, 16.175], [4.87, 7.224, 23.074], [6.131, 9.056, 18.28], [2.205, 5.475, 21.972], [6.23, 5.63, 17.856], [8.86, 7.283, 19.339], [3.623, 7.335, 19.431], [6.336, 3.724, 21.685], [10.123, 7.224, 23.07], [10.156, 5.938, 18.56], [2.937, 9.183, 16.553], [7.73, 1.818, 19.876], [9.984, 8.792, 18.507], [8.862, 3.723, 21.491], [3.853, 3.856, 15.7], [1.335, 9.386, 17.98], [7.453, 5.474, 21.974], [3.542, 0.612, 16.075], [8.865, 10.722, 21.49], [0.767, 5.475, 23.496], [8.747, 2.001, 17.592], [8.81, 10.766, 19.255], [0.766, 1.973, 23.502], [6.022, 8.976, 23.5], [6.34, 10.723, 21.682], [4.866, 3.724, 23.072], [7.604, 5.644, 19.745], [7.697, 9.031, 19.824], [6.341, 7.225, 21.688], [4.873, 10.722, 23.072], [1.089, 10.724, 21.686], [3.616, 10.721, 21.491], [2.438, 5.464, 15.568], [8.866, 7.226, 21.488], [5.068, 2.154, 15.672], [2.208, 8.975, 21.974], [2.202, 1.975, 21.975], [5.165, 10.693, 17.264], [2.418, 5.344, 19.773], [1.092, 7.226, 21.68], [2.529, 2.237, 19.827], [10.116, 3.723, 23.074], [4.912, 5.628, 19.414], [7.458, 8.974, 21.975], [0.773, 8.973, 23.497], [2.206, 8.857, 19.689], [6.124, 10.278, 13.765], [0.35, 10.301, 16.052], [5.016, 5.504, 16.158], [0.348, 0.674, 19.087], [9.732, 5.703, 13.619], [2.448, 2.376, 15.265], [7.62, 8.682, 12.914], [2.372, 2.236, 12.769], [3.077, 3.942, 17.613], [1.606, 6.476, 13.513], [7.434, 4.177, 13.338], [3.431, 10.496, 14.173], [6.44, 2.325, 13.666], [8.909, 3.799, 19.078], [3.955, 7.311, 14.257], [5.352, 6.031, 13.487], [2.246, 0.894, 17.625], [7.581, 1.983, 15.265], [10.052, 2.345, 15.852], [4.912, 7.52, 17.594], [8.848, 6.411, 15.768]]}, "run_times": ["melt and quench of 2 cells with the learned potential PET-MAD, 64 runs (165 atoms): 2,070 to 5,464 s each on 4 vCPUs (AMD EPYC, Intel Xeon).", "r²SCAN relaxation, 128 runs (165 atoms): 116 to 907 s each on 16 vCPUs (AMD EPYC, Intel Xeon).", "HSE06 single point, 4 runs (165 atoms): 551 to 879 s each on 16 vCPUs (AMD EPYC, Intel Xeon)."]}